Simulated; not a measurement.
{"formula": "Co4NiPt", "space_group": "P6/mmm", "property": "relaxed structure and formation energy", "method": {"name": "r²SCAN", "program": "dft", "known_error": "On magnetic metals in our tests, it missed measured formation enthalpies by 0.08 eV per atom and volumes by 2% on average. Its competing phases and elements may have used any of our builds. Put on one zero, their energies agreed within 0.13 meV per atom in nine of ten, but about one magnetic run in fifty ended in another state."}, "notes": ["A learned potential took the relaxation's first steps, and DFT finished it. No distortion of lower symmetry was looked for, except any that an order of spins or orbitals brings, so the crystal may be unstable against one.", "The values with spin–orbit coupling rest on a further run, with no atom moved and the spins started along c. All the others leave it out.", "The hull is built from a list of measured and predicted phases of these elements, in the same method. Most of those were relaxed by a learned potential and then loosely by DFT, which in a few left the potential's cell as it was.", "In our tests the cohesive energies of 22 transition metals missed by 0.4 eV per atom on average, and a compound carries its elements' errors in proportion.", "The states at the Fermi level are averaged over about 0.1 eV.", "The formation energy is relative to ferromagnetic fcc Co (lower in r²SCAN than its usual form), ferromagnetic fcc Ni and fcc Pt.", "Our list of phases has no other structure of this formula, so none was compared.", "r²SCAN puts the magnetic metals Cr, Fe and Co too low in energy beside many of their compounds, so one that has been made can seem unstable, most of all where that element is among its competing phases. In our tests, the formation energies of CoSb, Co₂P, Zr₂Co, HfCo₂, FeGe, FeSi and Cr₃Si lay about 0.1 to 0.2 eV per atom above measured ones, but those of Pt's alloys with Cr or Fe (CrPt₃, FePt, FePt₃ and Fe₃Pt) lay about as far below.", "r²SCAN can give a metal moments that are too large, or that the real one lacks, and can choose the wrong order."], "structure": {"cell": {"a": 4.044, "c": 4.986}, "sites": [["Co", "4h", "1/3", "2/3", 0.2401], ["Ni", "1a", 0, 0, 0], ["Pt", "1b", 0, 0, 0.5]], "relaxed_in": "r²SCAN", "before_relaxation": {"source": "a calculated one from the Alexandria database", "space_group": "P6/mmm", "cell": {"a": 4.041, "c": 5.072}, "sites": [["Co", "4h", "1/3", "2/3", 0.2378], ["Ni", "1a", 0, 0, 0], ["Pt", "1b", 0, 0, 0.5]]}}, "values": {"formation_energy_eV_per_atom": -0.034, "energy_above_hull_meV_per_atom": 52, "cohesive_energy_eV_per_atom": 4.91, "band_gap_eV": 0.0, "states_at_fermi_level_per_eV_per_atom": 0.66, "unenhanced_sommerfeld_coefficient_mJ_per_K2_per_mol_of_atoms": 1.56, "density_g_per_cm3": 11.51, "volume_Å3_per_atom": 11.77, "magnetic_order": "ferromagnetic", "kind_of_order_is_decided_in_this_method": true, "net_moment_μB_per_formula_unit": 9.11, "formation_energy_with_spin_orbit_eV_per_atom": -0.03, "band_gap_with_spin_orbit_eV": 0.0, "states_at_fermi_level_with_spin_orbit_per_eV_per_atom": 0.65, "dimensions_of_bonding": 3, "is_polar": false, "nearest_neighbours_Å": {"Co–Co": 2.33, "Ni–Pt": 2.49}, "neighbours": {"Co": "5 Co (3 at 2.33, 1 at 2.39 and 1 at 2.59 Å), 3 Ni at 2.62 Å and 3 Pt at 2.67 Å", "Ni": "2 Pt at 2.49 Å and 12 Co at 2.62 Å", "Pt": "2 Ni at 2.49 Å and 12 Co at 2.67 Å"}, "lowest_mixture_of_other_formulas": [{"formula": "Co3Pt", "space_group": "P6_3/mmc", "share_of_atoms": 0.667, "formation_energy_eV_per_atom": -0.117, "structure_is_from": "the Materials Project"}, {"formula": "CoNi", "space_group": "Pmma", "share_of_atoms": 0.333, "formation_energy_eV_per_atom": -0.024, "structure_is_from": "our own calculations"}], "energy_above_that_mixture_meV_per_atom": 52}, "run_times": {"relaxation_and_ground_state": ["The learned potential PET-OMat, first guess at the structure, which DFT may not use (6 atoms): 12 s on 4 vCPUs (AMD EPYC).", "r²SCAN single point, 18 runs: from 8 s (6 atoms, 180 k-points, spin-polarised) to 44 s (12 atoms, 324 k-points, spin-polarised, light settings) on 4 vCPUs (Intel Xeon), summing to 6.0 min.", "r²SCAN single point, 7 runs (spin-polarised): from 10 s (12 atoms, 350 k-points, light settings) to 31 s (24 atoms, 252 k-points, light settings) on 16 vCPUs (Intel Xeon), summing to 1.9 min.", "r²SCAN relaxation (6 atoms, 648 k-points, spin-polarised, 6 steps): 24 s on 4 vCPUs (Intel Xeon).", "r²SCAN relaxation, 5 runs (spin-polarised): from 14 s (6 atoms, 1,440 k-points, 4 steps) to 45 s (24 atoms, 144 k-points, 6 steps) on 16 vCPUs (Intel Xeon), summing to 2.3 min.", "r²SCAN single point with band energies (6 atoms, 1,440 k-points, bands at 228 k-points, spin-polarised): 17 s on 16 vCPUs (Intel Xeon).", "r²SCAN single point with density of states (6 atoms, 294 k-points, 2,352-point k-mesh for the density of states, spin-polarised): 22 s on 4 vCPUs (Intel Xeon).", "r²SCAN+SOC single point with density of states (6 atoms, 294 k-points, 2,352-point k-mesh for the density of states): 19 s on 16 vCPUs (Intel Xeon).", "Together these used 1.7 vCPU-hours."]}}